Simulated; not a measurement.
{"formula": "K2NaMoO3F3", "space_group": "P4_2nm", "property": "band gap", "method": {"name": "HSE06, without phonons or spin–orbit coupling, but for the values that name the coupling", "program": "dft"}, "structure": {"cell": {"a": 5.881, "c": 8.521}, "sites": [["K", "4b", 0, 0.5, 0], ["Na", "2a", 0, 0, 0.2428], ["Mo", "2a", 0, 0, 0.7606], ["O", "2a", 0, 0, 0.9651], ["O", "4c", 0.2128, 0.2128, 0.7191], ["F", "2a", 0, 0, 0.5024], ["F", "4c", 0.2625, 0.2625, 0.2406]], "relaxed_in": "r²SCAN", "starting_structure": "a calculated one from the Materials Project"}, "values": {"band_gap_eV": 4.65, "gap_type": "direct", "valence_top_at": "M", "conduction_bottom_at": "M", "least_direct_gap_eV": 4.65, "band_gap_with_spin_orbit_eV": 4.65}, "ground_state": {"method": "r²SCAN", "program": "dft", "energy_above_hull_meV_per_atom": 57, "band_gap_eV": 3.34, "magnetic_order": "none"}, "notes_on_the_results": {"notes": ["The valence bands are as high at Γ, to within 0.01 eV.", "Spin–orbit coupling doesn't change the gap in r²SCAN on this structure, and so is taken not to change HSE06's."], "on_the_method": {"known_error": "In our tests on 35 oxides of early transition metals to which it gave over 4 eV, HSE06's gap was always wider than the measured one, mostly an edge of absorption, by 1.0 eV on average."}}, "run_times": {"this_property": ["HSE06 single point with band energies (20 atoms, 32 k-points, bands at 1 k-point): 12 s on 16 vCPUs (AMD EPYC).", "r²SCAN+SOC single point with band energies (20 atoms, 36 k-points, with a search for the band edges over many further k-points): 27 s on 16 vCPUs (AMD EPYC).", "Together these used 10 vCPU-minutes.", "Of these, the runs added for a study of the band edges with spin–orbit coupling (methods run: r²SCAN+SOC) used 7.2 vCPU-minutes.", "A calculation may also rest on runs that weren't added for it."]}}